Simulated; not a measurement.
{"formula": "SrLaPd4Sn2", "space_group": "P-6m2", "property": "orbital make-up of the electronic states", "method": {"name": "r²SCAN, with Löwdin's projections of the states", "program": "our DFT code", "known_error": "In our tests on 61 crystals, our DFT code and VASP agreed within 0.05 eV on a centre and 1 point on a share nine times in ten, but another choice of orbitals often changes a share by 10 to 60% of itself, and typically moves a centre by 0.1 eV, or by 0.3 for an early metal's d and 0.7 for a metal's p."}, "notes": ["Our DFT code projects the states on free atoms' orbitals, made orthogonal by Löwdin's method, and our own script averages over energy, so counts and shares are approximate.", "A shell's centre is the mean energy of the middle 80% of its filled states, over all its element's atoms, and its marks are the means around their 10% and 90% points. Its count includes its share of the bonds, so a formally empty shell has one too.", "Energies are from the Fermi level, and states are counted down to −12 eV, or −17 for La 5d, Sn 5s and Sn 5p. A shell may have gaps between its marks, so its centre is a mean and needn't be a level. Weight in a distant band can pull a mark far out, and the centre too.", "Densities of states are of both spins, and are converged to about 5%, except beside narrow peaks and in dips. Those at the Fermi level are averaged over about 0.1 eV, so beside a steep edge they take in its tail.", "The rest of the states lies in shells that aren't named, such as most elements' outer s, or in no orbital, as between the atoms. Most metals' empty p shells aren't projected on, so their neighbours' counts and shares take in part of that weight.", "The empty d shell of Sr is projected on for the shares, and not for the counts.", "The d shells of Sr and La are wide enough to take in part of the neighbours' states, so their weight in the filled states and at the Fermi level can be too high.", "The f shell of La is empty in the free atom, so its count is mixed in from other states, and its weight in the filled states and at the Fermi level depends much on the projection.", "These states are calculated without spin–orbit coupling, which would split Sn 5p."], "structure": {"cell": {"a": 4.614, "c": 10.021}, "sites": [["Sr", "1a", 0, 0, 0], ["La", "1d", "1/3", "2/3", 0.5], ["Pd", "2g", 0, 0, 0.3176], ["Pd", "2h", "1/3", "2/3", 0.2015], ["Sn", "2i", "2/3", "1/3", 0.2544]], "relaxed_in": "r²SCAN", "starting_structure": "a calculated one from the Open Quantum Materials Database"}, "values": {"filled_shells": {"La 5d": {"electrons_per_atom": 1.9, "centre_eV": -2.61, "lower_mark_eV": -6.1, "upper_mark_eV": -0.4}, "La 4f": {"electrons_per_atom": 0.2, "centre_eV": -2.17, "lower_mark_eV": -4.2, "upper_mark_eV": -0.3}, "Pd 4d": {"electrons_per_atom": 9.4, "centre_eV": -3.12, "lower_mark_eV": -4.5, "upper_mark_eV": -2.0}, "Sn 5s": {"electrons_per_atom": 1.4, "centre_eV": -7.86, "lower_mark_eV": -8.8, "upper_mark_eV": -2.6}, "Sn 5p": {"electrons_per_atom": 3.0, "centre_eV": -2.78, "lower_mark_eV": -5.0, "upper_mark_eV": -0.3}}, "states_at_the_fermi_level_per_eV_per_atom": 0.54, "mean_states_per_eV_per_atom_in_ranges_from_the_fermi_level": {"−1.5 to 0 eV": 0.47, "−0.3 to 0 eV": 0.54, "0 to 0.3 eV": 0.57, "0 to 1.5 eV": 0.52}, "shares_at_the_fermi_level_percent": {"Sn 5p": 37, "Pd 4d": 25, "La 5d": 14, "Sr 4d": 8, "La 4f": 2, "Sn 5s": 1, "the rest": 13}, "states_at_the_fermi_level_per_eV_per_atom_of_its_element": {"Sr 4d": 0.33, "La 5d": 0.62, "La 4f": 0.077, "Pd 4d": 0.27, "Sn 5s": 0.031, "Sn 5p": 0.81}}, "ground_state": {"method": "r²SCAN", "program": "our DFT code", "energy_above_hull_meV_per_atom": 26, "magnetic_order": "none"}, "notes_on_the_results": {"notes": ["Within 1.5 eV of the Fermi level the density of states, per eV and atom and averaged over about 0.1 eV, is highest (0.68) at +1.05 eV. It stays above half of that from −1.28 to +1.43 eV. Within 1.5 eV of the Fermi level it is lowest (0.28) at the upper end of that range."]}, "run_times": {"this_property": ["Our DFT code, r²SCAN single point with density of states, 2 runs (8 atoms, 324 k-points, 2,023-point k-mesh for the density of states): 23 to 26 s each on 16 vCPUs (AMD EPYC).", "Of these, the runs added for the analysis of the shells (methods run: r²SCAN) used 6.9 vCPU-minutes.", "Of these, the runs added for the analysis of the Fermi level (methods run: r²SCAN) used 6.1 vCPU-minutes.", "A calculation may also rest on runs that weren't added for it."]}}